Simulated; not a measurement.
{"formula": "FeRh2", "space_group": "P-3m1", "property": "optical response and colour of a metal", "method": {"name": "r²SCAN", "program": "dft", "known_error": "In our tests on 21 metals, its reflectance near 633 nm missed the measured one by 4 percentage points in the median, but by 19 to 28 in copper, TiN and AuAl₂, and in an earlier test by 38 in VN."}, "notes": ["The spectrum is that of independent particles, without local fields or spin–orbit coupling. The free electrons' damping isn't calculated, but taken as 0.1 eV. The transitions between bands are smeared by 0.1 eV, and their lifetimes, which would smooth peaks and dips, are left out.", "A reflectance is a flat surface's at normal incidence, and the colour is that of its mirror reflection in daylight. They and ε are means over polarisations. The film is free-standing and has that mean ε, and the sunlight is AM1.5G. The sphere is far smaller than the wavelength, and a value for a range is a mean over photon energy.", "These are the figures of the magnetic order that is given, and can change much with that order. The plasma energy and colour can be far off if the moments are false.", "The lowest plasmon is taken as the first energy at which ε₁ rises through zero with an ε₂ under 2, or under 5 if that zero is sharp. The strongest peak of energy loss can lie far higher. Over 8 eV ε₁ often grazes zero, so the plasmon can be many eV wide, and another zero could have counted. Its energy hasn't been tested against measurement.", "The remaining notes are on the crystal's structure and ground state.", "r²SCAN puts the magnetic metals Cr, Fe and Co too low in energy beside many of their compounds, so one that has been made can seem unstable, most of all where that element is among its competing phases.", "r²SCAN can give a metal moments that are too large, or that the real one lacks, and can choose the wrong order."], "caution": "The crystal's structure or ground state is in some doubt; see the notes after the results.", "structure": {"cell": {"a": 2.697, "c": 6.4}, "sites": [["Fe", "1a", 0, 0, 0], ["Rh", "2d", "1/3", "2/3", 0.3199]], "relaxed_in": "r²SCAN", "starting_structure": "a calculated one from the Alexandria database"}, "values": {"unscreened_plasma_energy_of_free_electrons_eV": 5.75, "least_unscreened_plasma_energy_over_polarisations_eV": 3.1, "polarisation_of_plasmon_and_onset": "across c", "lowest_plasmon_eV": 9.33, "interband_onset_eV": null, "reflectance_percent": {"450 nm": 73, "550 nm": 70, "633 nm": 73, "650 nm": 73}, "permittivity_at_633_nm": {"ε1": -18, "ε2": 32}, "interband_ε2": {"0.5 eV": 143, "0.75 eV": 98, "1 eV": 58, "1.25 eV": 50, "1.5 eV": 45, "2 eV": 30, "3 eV": 15, "5 eV": 5.5}, "plasmonic_quality_−ε1/ε2_at_633_nm": 0.56, "colour_CIELAB": {"L*": 88, "a*": 1, "b*": -1, "C*": 1}, "sunlight_absorbed_by_an_opaque_piece_percent": 24, "daylight_through_a_10_nm_film_percent": 13, "width_of_hyperbolic_range_eV": 0.0, "absorption_of_a_small_sphere_in_water_um2_per_um3": {"400 to 700 nm": 9.0, "700 to 1350 nm": 2.2}, "mean_interband_ε2_from_800_to_2500_nm": 72}, "ground_state": {"method": "r²SCAN", "program": "dft", "energy_above_hull_meV_per_atom": 108, "magnetic_order": "antiferromagnetic"}, "notes_on_the_results": {"notes": ["The free electrons' plasma energy is 5.75 eV (6.7 across c and 3.1 along c). The plasmon is given for light polarised across c, where the crystal conducts best. With the transitions between bands, the lowest plasmon lies at 9.33 eV, where that polarisation's ε₁ rises through zero and ε₂, with the free electrons' part, is 1.8.", "For light polarised across c, the ε₂ of the transitions between bands is already over 1 at 0.3 eV, the lowest energy that is looked at, so no onset is given. A clear window, in which it stays under 1 just above the plasmon, is looked for only where the plasmon lies under 5 eV.", "At 633 nm, depending on the polarisation, it reflects 74% across c and 69% along c, a contrast of 5 points.", "The absorption of a small sphere of it in water has no strong, clear peak between 0.5 and 5 eV, but rises to 89 μm² per μm³ by 5 eV. The sphere's plasmon needs ε₁ near −3.5 and a small ε₂.", "From 0.90 eV to 1.42 eV, ε₁ is negative for one polarisation and positive for another, and that is the widest of several such stretches. But to count as hyperbolic it has to be larger in size than ε₂ in both, and no such range is 0.05 eV wide. Within that stretch it comes nearest at 1.12 eV, where ε is −57 + 52i across c and 12 + 63i along c.", "The remaining notes are on the crystal's structure and ground state.", "Another structure of this formula, one from Alexandria in space group Cmmm, lies 48 meV per atom below the crystal."]}, "run_times": {"this_property": ["r²SCAN single point with independent-particle optics (6 atoms, 1,296 k-points, 111 bands, k·p interpolation between the k-points, spin-polarised): 2.6 min on 4 vCPUs (AMD EPYC)."]}}